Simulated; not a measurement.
{"formula": "BaCuInF7", "space_group": "C2/c", "property": "orbital make-up of the electronic states", "method": {"name": "r²SCAN+U (U = 3 eV on Cu), with Löwdin's projections of the states", "program": "our DFT code", "known_error": "In our tests on eleven compounds of Cr to Ni, VASP's U, which acts on other orbitals than our DFT code's, gave the d states 1 to 9 points more of the valence edge, in one made the lowest empty state another band's, and moved the d states' centre up by up to 0.4 eV and the anion's p down by up to 0.6 in the five where those were compared, while another choice of orbitals often changes a share by 10 to 60% of itself."}, "notes": ["Our DFT code projects the states on free atoms' orbitals, made orthogonal by Löwdin's method, and our own script averages over energy, so counts and shares are approximate.", "A shell's centre is the mean energy of the middle 80% of its filled states, over all its element's atoms, and its marks are the means around their 10% and 90% points. Its count includes its share of the bonds, so a formally empty shell has one too.", "What a shell has below the lowest energy that is counted, as in the 2s bands of N, O and F, is left out, so its count can be short.", "Energies are from the valence-band top, and states are counted down to −12 eV, or −17 for Ba 5p and In 5s. A shell may have gaps between its marks, so its centre is a mean and needn't be a level. Weight in a distant band can pull a mark far out, and the centre too.", "The U lowers the filled states of the shell that it acts on and raises the empty ones, so these figures depend on its size.", "The shares of the highest filled and the lowest empty state are means over any states that are degenerate with them. Those within 0.3 eV can differ, since a flatter band nearby can outweigh that state.", "The rest of the states lies in shells that aren't named, such as most elements' outer s, or in no orbital, as between the atoms. Most metals' empty p shells aren't projected on, so their neighbours' counts and shares take in part of that weight.", "The empty d shell of Ba is projected on for the shares, and not for the counts.", "The d shell of Ba is wide enough to take in part of the neighbours' states, so its weight in the filled states can be too high.", "These states are calculated without spin–orbit coupling, which would split Ba 5p and In 5p.", "The remaining notes are on the crystal's structure and ground state.", "In our tests on five chlorides and bromides, the gap in r²SCAN with a U was up to 1.5 eV too narrow. We have tested no fluoride, whose gap may be several eV too narrow.", "r²SCAN+U can choose the wrong magnetic order, or give one to a crystal that really has none."], "caution": "The crystal's structure or ground state is in some doubt; see the notes after the results.", "values": {"filled_shells": {"Ba 5p": {"electrons_per_atom": 5.9, "centre_eV": -8.84, "lower_mark_eV": -8.9, "upper_mark_eV": -7.7}, "Cu 3d": {"electrons_per_atom": 9.1, "centre_eV": -2.26, "lower_mark_eV": -4.5, "upper_mark_eV": -0.4}, "In 5s": {"electrons_per_atom": 0.4, "centre_eV": -5.01, "lower_mark_eV": -5.5, "upper_mark_eV": -3.2}, "In 5p": {"electrons_per_atom": 0.5, "centre_eV": -3.43, "lower_mark_eV": -4.7, "upper_mark_eV": -1.9}, "F 2p": {"electrons_per_atom": 5.7, "centre_eV": -2.22, "lower_mark_eV": -4.2, "upper_mark_eV": -0.9}}, "shares_within_0.3_eV_of_the_valence_band_top_percent": {"F 2p": 56, "Cu 3d": 40, "the rest": 3}, "shares_within_0.3_eV_of_the_conduction_band_bottom_percent": {"Cu 3d": 75, "F 2p": 19, "Ba 5d": 1, "In 5s": 1, "the rest": 4}, "shares_of_the_highest_filled_state_percent": {"F 2p": 70, "Cu 3d": 27, "the rest": 2}, "shares_of_the_lowest_empty_state_percent": {"Cu 3d": 69, "F 2p": 18, "In 5s": 3, "Ba 5d": 1, "the rest": 8}, "other_spins_edge_below_the_valence_band_top_eV": 0.14, "other_spins_edge_above_the_conduction_band_bottom_eV": 1.25, "top_and_bottom_have_opposite_spins": true}, "structure": {"cell": {"a": 9.596, "b": 9.586, "c": 7.736, "beta": 127.08}, "sites": [["Ba", "4e", 0, 0.3887, 0.25], ["Cu", "4c", 0.25, 0.25, 0], ["In", "4a", 0, 0, 0], ["F", "4e", 0, 0.8992, 0.25], ["F", "8f", 0.1159, 0.3845, 0.0106], ["F", "8f", 0.1422, 0.1527, 0.4948], ["F", "8f", 0.2265, 0.1222, 0.1816]], "relaxed_in": "r²SCAN+U (U = 3 eV on Cu)", "starting_structure": "a calculated one from the Materials Project"}, "ground_state": {"method": "r²SCAN+U", "program": "our DFT code", "energy_above_hull_meV_per_atom": 9, "magnetic_order": "ferromagnetic", "kind_of_order_is_decided_in_this_method": false}, "notes_on_the_results": {"notes": ["The highest energy at which Ba 5p holds most of the states is −8.70 eV, and the next band begins 3.10 eV above that.", "The remaining notes are on the crystal's structure and ground state.", "The magnetic order is undecided, since the lowest states are too close to rank with confidence.", "The gap depends on the order: in r²SCAN+U and on the same k-points, another state, with opposed spins and no net moment, has a gap that is 0.13 eV wider.", "The electrons with a U may settle in several states, and this is the lowest that a search found in this cell."]}, "run_times": {"this_property": ["Our DFT code, r²SCAN+U single point with density of states, 2 runs (20 atoms, 100 k-points, 900-point k-mesh for the density of states, spin-polarised): 1.7 to 2.2 min each on 16 vCPUs (AMD EPYC).", "Of these, the runs added for the analysis of the shells (methods run: r²SCAN+U) used 27 vCPU-minutes.", "Of these, the runs added for the analysis of the band edges (methods run: r²SCAN+U) used 35 vCPU-minutes.", "A calculation may also rest on runs that weren't added for it."]}}